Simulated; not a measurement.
{"formula": "Lu2CTe", "space_group": "P6_3/mmc", "property": "orbital make-up of the electronic states", "method": {"name": "r²SCAN, with Löwdin's projections of the states", "program": "our DFT code", "known_error": "In our tests on 61 crystals, our DFT code and VASP agreed within 0.05 eV on a centre and 1 point on a share nine times in ten, but another choice of orbitals often changes a share by 10 to 60% of itself, and typically moves a centre by 0.1 eV, or by 0.3 for an early metal's d and 0.7 for a metal's p."}, "notes": ["Our DFT code projects the states on free atoms' orbitals, made orthogonal by Löwdin's method, and our own script averages over energy, so counts and shares are approximate.", "A shell's centre is the mean energy of the middle 80% of its filled states, over all its element's atoms, and its marks are the means around their 10% and 90% points. Its count includes its share of the bonds, so a formally empty shell has one too.", "Energies are from the Fermi level, and states are counted down to −12 eV, or −17 for Lu 5d, C 2p, Te 5s and Te 5p. A shell may have gaps between its marks, so its centre is a mean and needn't be a level. Weight in a distant band can pull a mark far out, and the centre too.", "Densities of states are of both spins, and are converged to about 5%, except beside narrow peaks and in dips. Those at the Fermi level are averaged over about 0.1 eV, so beside a steep edge they take in its tail.", "The rest of the states lies in shells that aren't named, such as most elements' outer s, or in no orbital, as between the atoms. Most metals' empty p shells aren't projected on, so their neighbours' counts and shares take in part of that weight.", "The d shell of Lu is wide enough to take in part of the neighbours' states, so its weight in the filled states and at the Fermi level can be too high.", "r²SCAN puts Lu's filled 4f levels too high, so their centre is too shallow.", "These states are calculated without spin–orbit coupling, which would split Lu 4f and Te 5p."], "structure": {"cell": {"a": 3.74, "c": 13.586}, "sites": [["Lu", "4f", "1/3", "2/3", 0.5922], ["C", "2a", 0, 0, 0], ["Te", "2c", "1/3", "2/3", 0.25]], "relaxed_in": "r²SCAN", "starting_structure": "a calculated one from the Open Quantum Materials Database"}, "values": {"filled_shells": {"Lu 5d": {"electrons_per_atom": 2.0, "centre_eV": null, "lower_mark_eV": null, "upper_mark_eV": -1.4}, "Lu 4f": {"electrons_per_atom": 14.0, "centre_eV": -4.73, "lower_mark_eV": -4.8, "upper_mark_eV": -4.7}, "C 2p": {"electrons_per_atom": 3.4, "centre_eV": -2.02, "lower_mark_eV": -3.7, "upper_mark_eV": -1.3}, "Te 5s": {"electrons_per_atom": 1.6, "centre_eV": -11.78, "lower_mark_eV": -12.6, "upper_mark_eV": -9.6}, "Te 5p": {"electrons_per_atom": 4.5, "centre_eV": -3.34, "lower_mark_eV": -5.2, "upper_mark_eV": -1.2}}, "states_at_the_fermi_level_per_eV_per_atom": 0.12, "mean_states_per_eV_per_atom_in_ranges_from_the_fermi_level": {"−1.5 to 0 eV": 0.3, "−0.3 to 0 eV": 0.088, "0 to 0.3 eV": 0.18, "0 to 1.5 eV": 0.29}, "shares_at_the_fermi_level_percent": {"Lu 5d": 63, "Te 5p": 25, "C 2p": 8, "Lu 4f": 1, "the rest": 3}, "states_at_the_fermi_level_per_eV_per_atom_of_its_element": {"Lu 5d": 0.15, "Lu 4f": 0.001, "C 2p": 0.038, "Te 5s": 0.001, "Te 5p": 0.12}}, "ground_state": {"method": "r²SCAN", "program": "our DFT code", "energy_above_hull_meV_per_atom": 0, "magnetic_order": "none"}, "notes_on_the_results": {"notes": ["Part of Lu 5d lies far down, among the s bands, which pull its lower mark down to −10.3 eV, and can pull its centre too, which comes out at −3.54 eV, so neither is given as a value.", "Within 1.5 eV of the Fermi level the density of states, per eV and atom and averaged over about 0.1 eV, is highest (1.29) at the lower end of that range. Within 1.5 eV of the Fermi level it is lowest (0.076) at −0.25 eV."]}, "run_times": {"this_property": ["Our DFT code, r²SCAN single point with density of states (8 atoms, 363 k-points, 2,000-point k-mesh for the density of states): 58 s on 4 vCPUs (Intel Xeon)."]}}